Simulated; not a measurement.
{"formula": "PbEuTe2", "space_group": "P4/mmm", "property": "magnetic ground state among collinear orders", "method": {"name": "r²SCAN+rVV10", "program": "dft", "known_error": "On compounds whose moments are Eu's in our tests, it told rightly whether a magnet has a net moment or is an antiferromagnet in 40 of 65, gave a net moment to 25 of the 51 antiferromagnets, and gave moments to all 6 that have no magnetic order. Its competing phases and elements may have used any of our builds. Put on one zero, their energies agreed within 0.13 meV per atom in nine of ten, but about one magnetic run in fifty ended in another state."}, "notes": ["The moments are spins alone, and a site's is that within a sphere whose radius is about 0.4 of its atom's shortest bond.", "The values with spin–orbit coupling rest on a further run, with no atom moved and the spins started along c. All the others leave it out.", "r²SCAN can make the volume of a compound of divalent Eu 5% too small.", "r²SCAN puts europium's filled 4f states too high, so the real gap may be much wider than r²SCAN's.", "With spin–orbit coupling a gap in r²SCAN+rVV10 is usually too narrow, so it needn't be nearer the real one than the gap without."], "caution": "Some of these results are doubtful; see the notes after them.", "structure": {"cell": {"a": 4.607, "c": 6.527}, "sites": [["Pb", "1a", 0, 0, 0], ["Eu", "1d", 0.5, 0.5, 0.5], ["Te", "1b", 0, 0, 0.5], ["Te", "1c", 0.5, 0.5, 0]], "relaxed_in": "r²SCAN+rVV10", "starting_structure": "a calculated one from the Materials Project"}, "values": {"magnetic_order": "antiferromagnetic", "kind_of_order_is_decided_in_this_method": true, "net_moment_μB_per_formula_unit": 0.0, "site_moments_μB": {"Eu": [6.89, -6.89]}, "with_spin_orbit": {"sizes_of_spin_moments_μB": {"Eu": 6.84}}, "without_it_on_the_same_k_points": {"sizes_of_spin_moments_μB": {"Eu": 6.89}}, "list_of_orders": [{"order": "the ground state's order (spins opposed in half of the Eu–Eu pairs at 4.61 Å and all at 6.52 Å)", "energy_meV_per_magnetic_atom": -5.1}, {"order": "spins opposed in none of the Eu–Eu pairs at 4.61 Å and 1/3 at 6.52 Å", "energy_meV_per_magnetic_atom": -3.6}, {"order": "spins opposed in half of the Eu–Eu pairs at 4.61 Å and 2/3 at 6.52 Å", "energy_meV_per_magnetic_atom": -1.7}, {"order": "parallel spins", "energy_meV_per_magnetic_atom": 0}]}, "ground_state": {"method": "r²SCAN+rVV10", "program": "dft", "energy_above_hull_meV_per_atom": 5}, "notes_on_the_results": {"notes": ["By their coarse meshes of k-points, the list's energies can be several meV off.", "Spins are opposed in half of the Eu–Eu pairs at 4.61 Å and in all at 6.52 Å. The spins form alternating (101) layers, 3.8 Å apart. The pairs that Te bridges at over 140° are Eu–Te–Eu at 6.52 Å (180°), all opposed.", "This is the lowest state found from six collinear starts. The list's distances and energies, per Eu, are from rougher runs with fewer k-points, on the structure relaxed from parallel spins. With the full k-points, and relaxed only where that promised a gain, this state lies 4.7 meV per Eu below parallel spins. Relaxing this order promised next to no gain, so its structure is the one to which the parallel start relaxed. The list leaves out further states, from +2.7 up."]}}